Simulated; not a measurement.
{"fragment": "H", "formula": "H", "covered_by": "I*, 10 in the cell, or 6.8 a nm²", "face": "θ-CuAl₂(001)", "about": "Part of a network of reactions for the thermal atomic layer deposition of CuAl2 on itself. The slab was cut from the crystal at rev-vdW-DF2's lattice (a = 6.044, c = 4.870 Å), and is 7.1 Å thick, with its lowest 55% of atoms held and Al outermost. In rev-vdW-DF2 it had the lowest surface energy of 29 endings of 9 low-index faces that aren't polar, each in its smallest cell, at chemical potentials midway between those of the film's equilibria with its two neighbouring solids. In rev-vdW-DF2's tests of this slab with Cl, CO and an adatom, a finer k-mesh than the energies' moved an energy of adsorption by up to 0.07 eV (5.8%), a wider cell (where the site was the same) by 0.02 eV (1.8%), and more held layers by 0.10 eV (8.0%), where the percentages are of those energies' mean size. The film is taken to be this form of the crystal, though it may grow in another, or be amorphous.", "method": "Plane-wave PAW DFT in our DFT code. rev-vdW-DF2 made the structures and vibrations, from starts that learned potentials proposed, and r²SCAN+rVV10, optB88-vdW and RPBE are single points on those structures. optB88-vdW is close kin to rev-vdW-DF2, so their agreement shows little. RPBE has no dispersion, so it binds large fragments too weakly, to the slab and to each other. A star marks what is adsorbed. Energies are electronic, with no zero-point energy unless they say so. PET-MAD ran with D3 dispersion. The slab is Al64Cu24, with its lowest 48 atoms held, in a cell of 1.46 nm² by 25 Å, with a dipole correction. Its k-mesh is 3×3 for structures and 3×3 for energies, which are extrapolated from a Gaussian smearing of 0.2 eV. Each energy had a search for lower electronic states. rev-vdW-DF2's also tested for a magnet, and the other methods have spin only where it found one. In a bond or a structure the slab's atoms are marked (s) and the layer's (l), and z is from the slab's highest atom under the layer alone. Atoms count as bonded within 1.22 times the sum of their covalent radii plus 0.1 Å, and hollows of different stacking aren't told apart. Wavenumbers are with the slab held still, so by the reduced mass the stretch of a bond to one of its atoms is too low, by up to about half where that atom is much the lighter. The layer is held still too, so the stretch of a heavy atom's bond to one of its light atoms can be several times too low. The layer's copies are spectators, and whatever the equation names is added to them. Every structure has that same count, which stay whole on the slab but are arranged anew, and its energy is taken against the layer alone, as its own search arranged it, which needn't be the lowest way. What is added can squeeze the spectators into the rest of a small cell, which can cost more than on a wide face at this coverage. Only a metal atom that is added, bare or in a complex, may bond to spectators, and not if one of its ligands is their like. Any other bond to one counts as another species, and so as another step. Whether such a layer would form, or last at a process's temperature, isn't tested here.", "the_layer_alone_in_rev-vdW-DF2": {"copies_by_their_bonds": {"I to 1 Al": 5, "I to 2 Al": 3, "I to 3 Al": 2}}, "known_errors": ["Against 9 binding energies of H, O and small molecules on Ru, Rh and Ir, derived from measurements, the mean absolute error was 0.33 eV (29% of the mean size) in rev-vdW-DF2, 0.49 (43%) in r²SCAN+rVV10, 0.33 (29%) in optB88-vdW and 0.29 (25%) in RPBE. In rev-vdW-DF2, all of them were too strong. RPBE's error is mostly that of NH₃ and two alkanes, which it binds too weakly or not at all. In rev-vdW-DF2, 7 differences between them of over 0.2 eV (0.61 on average) were 25% off, and 100% had the right sign. So rev-vdW-DF2 missed our pass mark (0.2 eV and 25%, with differences under 50% off and 85% right in sign). Trends between faces are barely tested. No measured case had a halogen, a precursor or a large ligand, or was on Mo or a compound.", "That check is of clean faces. Among spectators only two values were checked, water's binding among O on Ru and CO's barrier to burning among O on Rh (with 0.44 of a layer, against the measured 0.5), and the mean absolute error was 0.18 eV (20% of the mean size) in rev-vdW-DF2, 0.33 (37%) in r²SCAN+rVV10, 0.18 (21%) in optB88-vdW and 0.27 (30%) in RPBE. These are too few for a pass.", "A lower arrangement may exist. A fragment that is no step's reactant has seldom had such a start.", "Of 161 random states and tops on covered faces, a search twice as long from another seed found one lower by over 0.1 eV for 29 (18%), by 1.12 eV at most, and only a higher one for 25. It found one for 1 of the 2 that had none.", "In 14 random cases with no spin in the narrower cells, VASP's r²SCAN+rVV10 gave the saddles' heights over their two ends within 0.008 eV of this program's on average (1.0% of their mean size), and 0.04 eV at worst."], "search": "The learned potential PET-MAD relaxed 120 starts, and then 64 changes to the lowest. Some were set aside, as it bonded to a spectator (5 starts); a spectator rose out of contact with the slab (4 starts); one of the slab's atoms left its site (1 start). Another learned potential relaxed the lowest again. DFT relaxed 5 of the proposed structures.", "reaction": "0.5 H2(g) → H*", "its_energy_eV": {"covered": {"rev-vdW-DF2": -0.09, "r²SCAN+rVV10": -0.22, "optB88-vdW": -0.11, "RPBE": 0.08, "range": "0.30 eV, 240% of their mean size (0.13 eV without RPBE)", "signs": "differ, but only by RPBE's"}, "clean": {"rev-vdW-DF2": -0.09, "r²SCAN+rVV10": -0.07, "optB88-vdW": -0.14, "RPBE": -0.03}}, "rise_from_the_clean_face_eV": {"rev-vdW-DF2": 0.01, "r²SCAN+rVV10": -0.14, "optB88-vdW": 0.03, "RPBE": 0.11, "range": "0.25 eV, of values near zero (0.17 eV without RPBE)", "signs": "differ, but only by RPBE's"}, "in_rev-vdW-DF2": {"bonded": "H to 2 Al", "bonded_on_the_clean_face": "H to 1 Al", "bonds_to_the_slab_Å": {"H1–Al(s)": [1.81, 1.81]}, "bader_charge_e": -0.9, "work_function_eV": {"the_layer_alone": 4.96, "with_it": 4.91}, "wavenumbers_cm-1": "477 992 1145", "to_the_nearest_spectators_Å": ["H1–I(l) 3.05", "H1–I(l) 3.09", "H1–I(l) 3.61"], "structure_Å": "H1 0.00 0.00 0.40; Al(s) -1.60 -0.81 0.14; Al(s) 1.24 -1.13 -0.29; I(l) 1.48 1.52 2.60; I(l) -2.26 1.18 2.15; I(l) -1.33 -2.81 2.24"}, "notes_on_the_results": {"doubts": ["H*, with the layer, moves an atom of the slab by about 0.78 Å, so it doesn't simply lie on the face as that was cut."]}, "run_times": ["a search for a fragment's layers with the learned potential PET-MAD (104 atoms): 2,103 s on 16 vCPUs (AMD EPYC).", "anneals by molecular dynamics, and relaxations with a learned potential, and not DFT (98 atoms): 121 s on one shared H100.", "relaxations with a learned potential, and not DFT, 2 runs (98 to 99 atoms): 1 to 2 s each on one shared H100.", "rev-vdW-DF2 relaxation of a slab in our DFT code, 10 runs (98 to 99 atoms): 116 to 492 s each on 16 vCPUs (AMD EPYC, Intel Xeon).", "rev-vdW-DF2 single point on a slab in our DFT code, with a search for lower electronic states, 4 runs (98 to 99 atoms): 34 to 485 s each on 16 vCPUs (AMD EPYC, Intel Xeon).", "a search for a fragment's poses with the learned potential PET-MAD (89 atoms): 40 s on 16 vCPUs (AMD EPYC).", "a search for a fragment's poses among spectators with the learned potential PET-MAD (99 atoms): 661 s on 16 vCPUs (AMD EPYC).", "r²SCAN+rVV10 single point on a slab in our DFT code, with a search for lower electronic states, 2 runs (98 to 99 atoms): 141 to 250 s each on 16 vCPUs (AMD EPYC, Intel Xeon).", "optB88-vdW single point on a slab in our DFT code, with a search for lower electronic states, 2 runs (98 to 99 atoms): 46 to 175 s each on 16 vCPUs (AMD EPYC, Intel Xeon).", "RPBE single point on a slab in our DFT code, with a search for lower electronic states, 2 runs (98 to 99 atoms): 36 to 47 s each on 16 vCPUs (AMD EPYC).", "rev-vdW-DF2 force constants of an adsorbate by finite differences in our DFT code (99 atoms): 287 s on 16 vCPUs (Intel Xeon)."]}